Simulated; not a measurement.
{"formula": "Sr3ZnTc2O9", "space_group": "P-3m1", "property": "orbital make-up of the electronic states", "method": {"name": "r²SCAN, with Löwdin's projections of the states", "program": "our DFT code", "known_error": "In our tests on 61 crystals, our DFT code and VASP agreed within 0.05 eV on a centre and 1 point on a share nine times in ten, but another choice of orbitals often changes a share by 10 to 60% of itself, and typically moves a centre by 0.1 eV, or by 0.3 for an early metal's d and 0.7 for a metal's p."}, "notes": ["Our DFT code projects the states on free atoms' orbitals, made orthogonal by Löwdin's method, and our own script averages over energy, so counts and shares are approximate.", "A shell's centre is the mean energy of the middle 80% of its filled states, over all its element's atoms, and its marks are the means around their 10% and 90% points. Its count includes its share of the bonds, so a formally empty shell has one too.", "What a shell has below the lowest energy that is counted, as in the 2s bands of N, O and F, is left out, so its count can be short.", "In our tests against measurement (in arXiv:1505.05245 and arXiv:2007.11150), r²SCAN put the d states of Zn and Cd 1.6 to 3.2 eV too high.", "Energies are from the valence-band top, and states are counted down to −12 eV, or −17 for Zn 3d. A shell may have gaps between its marks, so its centre is a mean and needn't be a level. Weight in a distant band can pull a mark far out, and the centre too.", "The shares of the highest filled and the lowest empty state are means over any states that are degenerate with them. Those within 0.3 eV can differ, since a flatter band nearby can outweigh that state.", "The rest of the states lies in shells that aren't named, such as most elements' outer s, or in no orbital, as between the atoms. Most metals' empty p shells aren't projected on, so their neighbours' counts and shares take in part of that weight.", "The empty d shell of Sr is projected on for the shares, and not for the counts.", "The d shell of Sr is wide enough to take in part of the neighbours' states, so its weight in the filled states can be too high.", "The remaining notes are on the crystal's structure and ground state.", "r²SCAN can choose the wrong magnetic order, or give one to a crystal that really has none."], "caution": "The crystal's structure or ground state is in some doubt; see the notes after the results.", "structure": {"cell": {"a": 5.583, "c": 6.859}, "sites": [["Sr", "1a", 0, 0, 0], ["Sr", "2d", "1/3", "2/3", 0.3446], ["Zn", "1b", 0, 0, 0.5], ["Tc", "2d", "1/3", "2/3", 0.8324], ["O", "3e", 0.5, 0, 0], ["O", "6i", 0.1715, 0.8285, 0.6749]], "relaxed_in": "r²SCAN", "starting_structure": "a calculated one from the Alexandria database"}, "values": {"filled_shells": {"Zn 3d": {"electrons_per_atom": 9.9, "centre_eV": -5.58, "lower_mark_eV": -6.8, "upper_mark_eV": -2.9}, "Tc 4d": {"electrons_per_atom": 4.6, "centre_eV": -4.74, "lower_mark_eV": -7.3, "upper_mark_eV": -0.4}, "O 2p": {"electrons_per_atom": 5.1, "centre_eV": -3.97, "lower_mark_eV": -6.8, "upper_mark_eV": -1.9}}, "shares_within_0.3_eV_of_the_valence_band_top_percent": {"Tc 4d": 53, "O 2p": 42, "Sr 4d": 3, "the rest": 2}, "shares_within_0.3_eV_of_the_conduction_band_bottom_percent": {"Tc 4d": 58, "O 2p": 37, "Sr 4d": 3, "the rest": 2}, "shares_of_the_highest_filled_state_percent": {"Tc 4d": 51, "O 2p": 45, "Sr 4d": 2, "the rest": 2}, "shares_of_the_lowest_empty_state_percent": {"Tc 4d": 60, "O 2p": 33, "Sr 4d": 5, "the rest": 2}}, "ground_state": {"method": "r²SCAN", "program": "our DFT code", "energy_above_hull_meV_per_atom": 3, "magnetic_order": "antiferromagnetic", "kind_of_order_is_decided_in_this_method": false}, "notes_on_the_results": {"notes": ["The remaining notes are on the crystal's structure and ground state.", "The magnetic order is in doubt, since the runs that ranked the orders may have filled the orbitals differently.", "In its magnetic order, a distortion strains the crystal by up to 1.8% and shifts atoms by up to 0.03 Å, which is averaged out in the structure that is given.", "Without a U, the gap in r²SCAN of a compound with moments on an open d shell can be several times too narrow."]}, "run_times": {"this_property": ["Our DFT code, r²SCAN single point with density of states, 2 runs (30 atoms, 6×6×6 k-mesh, 12×12×12 k-mesh for the density of states, spin-polarised): 6.3 to 9.0 min each on 16 vCPUs (Intel Xeon).", "Of these, the runs added for the analysis of the shells (methods run: r²SCAN) used 1.7 vCPU-hours.", "Of these, the runs added for the analysis of the band edges (methods run: r²SCAN) used 2.4 vCPU-hours.", "A calculation may also rest on runs that weren't added for it."]}}